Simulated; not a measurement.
{"formula": "Sc6Sn2As", "space_group": "P-62m", "property": "Bader charges", "method": {"name": "r²SCAN, with Bader's analysis of the density", "program": "our DFT code", "known_error": "In our tests on over 100 crystals, our DFT code's and VASP's mean charges of an element differed by 0.01 e in the median, and by about 0.3 e at most, in perchlorates, where our DFT code's match a calculation with all the electrons."}, "notes": ["Sites are numbered by element in the order of the structure's list, and are given only where an element's atoms differ by 0.05 e or more.", "A Bader charge is not an oxidation state: in a salt it's usually smaller, and in an alloy it also counts how the atoms share the space.", "Our own script averages the atoms' charges, and gives any maximum of the density on a bond between two like atoms of a non-metal or metalloid to those atoms.", "Electrons between the atoms, as in an electride, count as an atom's unless the density has a maximum there.", "The values leave out spin–orbit coupling.", "The remaining notes are on the crystal's structure and ground state.", "r²SCAN can give a metal moments that are too large, or that the real one lacks, and can choose the wrong order."], "values": {"mean_charges_e": {"Sc": 1.24, "Sn": -2.45, "As": -2.51}, "charges_of_unlike_sites_e": {"Sc1": 1.19, "Sc2": 1.28}, "mean_basin_volumes_Å3": {"Sc": 14.5, "Sn": 40.5, "As": 33.5}}, "structure": {"cell": {"a": 7.709, "c": 3.916}, "sites": [["Sc", "3f", 0.2498, 0, 0], ["Sc", "3g", 0.6011, 0, 0.5], ["Sn", "2c", "1/3", "2/3", 0], ["As", "1b", 0, 0, 0.5]], "relaxed_in": "r²SCAN", "starting_structure": "a calculated one from the Alexandria database"}, "ground_state": {"method": "r²SCAN", "program": "our DFT code", "energy_above_hull_meV_per_atom": 29, "magnetic_order": "ferromagnetic"}, "run_times": {"this_property": ["Our DFT code, r²SCAN single point with Bader charges (9 atoms, 624 k-points, spin-polarised): 2.0 min on 4 vCPUs (AMD EPYC)."]}}